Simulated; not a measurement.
{"formula": "K2CrO4", "space_group": "Pnma", "property": "relaxed structure and ground state", "method": {"name": "optB86b-vdW", "program": "VASP 6.6.1", "in_general": "The crystal is relaxed with density functional theory in VASP, a plane-wave PAW code, using optB86b-vdW, a nonlocal van der Waals functional, with spin. DFT starts from a learned potential's guess (PET-MAD or PET-OMat) where that lies near the starting structure, and from the starting structure too where the guess goes far. A few collinear magnetic orders are tried wherever a moment survives, and the relaxation keeps the starting symmetry unless such an order lowers it. All this is at 0 K, for perfectly ordered crystals, without zero-point energy, spin–orbit coupling or a Hubbard U. VASP gives the energies, forces and stresses, and our own optimiser moves the atoms and the cell, with the stress corrected for the finite cutoff."}, "values": {"volume_Å3_per_atom": 16.43, "density_g_per_cm3": 2.8, "formation_energy_eV_per_atom": -2.187, "band_gap_eV": 2.96, "least_direct_gap_eV": 2.96, "magnetic_order": "none"}, "structure": {"cell": {"a": 7.631, "b": 5.84, "c": 10.322}, "sites": [["K", "4c", 0.0155, 0.25, 0.1962], ["K", "4c", 0.3368, 0.25, 0.9129], ["Cr", "4c", 0.2694, 0.25, 0.5776], ["O", "4c", 0.2012, 0.25, 0.4253], ["O", "4c", 0.4853, 0.25, 0.5838], ["O", "8d", 0.1917, 0.0194, 0.6504]], "relaxed_in": "optB86b-vdW", "starting_structure": "a measured one from the Crystallography Open Database", "before_relaxation": {"space_group": "Pnma", "cell": {"a": 7.663, "b": 5.922, "c": 10.388}, "sites": [["K", "4c", 0.0111, 0.25, 0.1998], ["K", "4c", 0.3346, 0.25, 0.9145], ["Cr", "4c", 0.271, 0.25, 0.5794], ["O", "4c", 0.1976, 0.25, 0.43], ["O", "4c", 0.4845, 0.25, 0.58], ["O", "8d", 0.1978, 0.0233, 0.6529]]}}, "measured": ["Measured at an unlisted temperature: a = 7.663 Å, b = 5.922 Å and c = 10.388 Å (McGinnety, Acta Crystallographica B, 1972; COD 9007570). The relaxed volume is 2.4% smaller. In the measured cell, the relaxed fractional coordinates put every atom within 0.06 Å of its measured place."], "notes_on_the_results": {"notes": ["Relaxed K₂CrO₄: space group Pnma, 28 atoms in the primitive cell, 16.43 Å³ per atom, 2.80 g/cm³", "Neighbours: K1 has 9 O at 2.71 to 3.14 Å. K2 has 10 O at 2.68 to 3.24 Å [1 more O at 3.58 Å]. Cr has 4 O (3 at 1.65 and 1 at 1.66 Å) [CrO₄ tetrahedron]. O1 has 1 Cr at 1.66 Å and 5 K at 2.71 to 3.24 Å. O2 has 1 Cr at 1.65 Å and 4 K (1 at 2.68, 1 at 2.90 and 2 at 3.14 Å). O3 has 1 Cr at 1.65 Å and 5 K at 2.74 to 3.22 Å. The shortest K–Cr distance is 3.30 Å and K–K 3.82 Å.", "Formation energy: −2.187 eV per atom, from bcc K (space group Im-3m), antiferromagnetic bcc Cr (space group Im-3m) and O₂ molecules.", "Magnetism: no moments survive from a start with parallel spins.", "Band gap (optB86b-vdW): 2.96 eV, direct, at Γ."]}, "run_times": {"this_calculation": ["The learned potential PET-OMat, first guess at the structure, which DFT may not use (28 atoms): 11 s on 4 vCPUs (AMD EPYC).", "VASP, optB86b-vdW single point, 2 runs (28 atoms): 2.3 min (12 k-points, spin-polarised, light settings) and 3.6 min (54 k-points) on 32 vCPUs.", "The learned potential PET-OMat, finite-difference Hessian to precondition DFT's relaxation (28 atoms): 9 s on 4 vCPUs (AMD EPYC).", "VASP, optB86b-vdW relaxation (28 atoms, 12 k-points, 7 steps): 7.6 min on 32 vCPUs (Intel Xeon).", "VASP, optB86b-vdW single point with band energies (28 atoms, 24 k-points, bands at 72 k-points): 11 min on 32 vCPUs (AMD EPYC).", "Together these used 13 vCPU-hours."]}}